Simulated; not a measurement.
{"formula": "Cs2Bi2NpS6", "space_group": "C2/m", "property": "phonon spectrum", "method": {"name": "harmonic phonons by finite displacements in r²SCAN+rVV10", "program": "The DFT code for the forces and phonopy 4.13 for the interpolation, with our own scripts for the force constants and sums", "known_error": "Our tests against measurement had no spectrum whose electrons changed their state."}, "notes": ["Wavevectors q are in the reciprocal axes of the conventional cell. After ≡ comes the shortest equivalent one.", "The vibrations are calculated without spin–orbit coupling, which can shift them with such heavy atoms.", "We haven't tested the vibrations of any compound of Np, Pu, Am or Cm against measurement.", "The remaining notes are on the crystal's structure and ground state.", "A partly filled 5f shell has several states in r²SCAN, and a calculation can end in one that is up to 0.1 eV per atom above the lowest, with another gap and another ranking of the magnetic orders.", "The ground state's moments on neptunium are the spins alone, without the orbital moments that spin–orbit coupling brings. The real moments on neptunium, and their order, may be quite different, or they may vanish.", "r²SCAN puts the filled 5f levels of neptunium too high and the empty ones too low, so the real gap may be much wider than r²SCAN's.", "r²SCAN+rVV10 can choose the wrong magnetic order, or give one to a crystal that really has none."], "caution": "Some of these results are doubtful; see the notes after them.", "structure": {"cell": {"a": 7.035, "b": 12.18, "c": 8.561, "beta": 106.61}, "sites": [["Cs", "4g", 0, 0.1705, 0], ["Bi", "4h", 0, 0.3326, 0.5], ["Np", "2c", 0, 0, 0.5], ["S", "4i", 0.2555, 0, 0.3157], ["S", "8j", 0.2246, 0.1605, 0.6848]], "relaxed_in": "r²SCAN+rVV10", "starting_structure": "a calculated one from the Alexandria database"}, "values": {"has_imaginary_modes": null, "highest_frequency_cm-1": null, "mean_frequency_cm-1": null, "zero_point_energy_meV_per_atom": null, "vibrational_entropy_J_per_K_mol_atoms": null, "isochoric_heat_capacity_J_per_K_mol_atoms": null}, "ground_state": {"method": "r²SCAN+rVV10", "program": "dft", "energy_above_hull_meV_per_atom": 0, "magnetic_order": "antiferromagnetic"}, "notes_on_the_results": {"notes": ["The spectrum isn't settled, since shifts of the atoms by about 0.003 Å changed the energy or the moments by more than harmonic forces allow.", "So the following numbers, which the forces give all the same, don't count as values. They may be far off, and show neither that the crystal is stable nor that it would distort. They were found by frozen waves at 6 distinct wavevectors, interpolated by phonopy from a superlattice that is at least 14 Å across. The lowest mode is 23 cm⁻¹ at the zone-boundary point q = (1, 0, 0) ≡ (0, 1, 0).", "At Γ the optical modes are at 46, 47, 52, 58, 58, 66, 67, 87, 89, 90, 92, 101, 102, 147, 151, 173, 173, 180, 205, 206, 209, 210, 222, 228, 229, 234, 240, 244, 256 and 285 cm⁻¹. That is without the field of a longitudinal wave, which raises no mode above the highest. The whole spectrum's top is 291 cm⁻¹.", "On the zone's boundary, where a wave doubles the cell, the lowest mode at each point is 23 cm⁻¹ at q = (1, 0, 0) ≡ (0, 1, 0), 23 cm⁻¹ at q = (0, 0, 1/2), 27 cm⁻¹ at q = (1/2, 1/2, 0), 32 cm⁻¹ at q = (1/2, 1/2, 1/2) and 38 cm⁻¹ at q = (1, 0, 1/2) ≡ (0, 1, 1/2). The softest has 66% of its kinetic energy on Cs, 23% on Bi and 11% on S. Cs moves furthest.", "The sums over the zone give a mean frequency of 143 cm⁻¹, a zero-point energy of 26.6 meV per atom, and at 298 K an entropy of 40.1 and a heat capacity of 23.7 J/(K·mol of atoms).", "The remaining notes are on the crystal's structure and ground state.", "The spins lie 7.0 Å or more apart and hardly couple, so they would be paramagnetic at all but the lowest temperatures."]}, "run_times": {"this_property": ["r²SCAN+rVV10 single point, 33 runs (22 atoms, 48 k-points, spin-polarised): 2.1 to 47 min each on 16 vCPUs, summing to 17 h.", "r²SCAN+rVV10 single point, 57 runs (44 atoms, 24 k-points, spin-polarised): 19 to 53 min each on 32 vCPUs, summing to 29 h.", "r²SCAN+rVV10 single point, with its SCF unconverged, 9 runs (44 atoms, 24 k-points, spin-polarised): 41 to 85 min each on 16 vCPUs, summing to 8.9 h.", "PBEsol+U single point, 4 runs (22 atoms, spin-polarised): from 16 s (9 k-points, light settings) to 53 s (18 k-points) on 4 vCPUs, summing to 2.3 min.", "PBEsol+U single point (22 atoms, 72 k-points, spin-polarised): 43 s on 16 vCPUs (Intel Xeon).", "PBEsol+U search for the lowest filling of the orbitals, 2 runs (22 atoms, 4 k-points, spin-polarised, light settings): 18 s to 3.1 min each on 4 vCPUs.", "PBEsol+U relaxation (22 atoms, 18 k-points, spin-polarised, 5 steps): 80 s on 16 vCPUs (Intel Xeon).", "PBEsol+U single point with band energies, 2 runs (22 atoms, 72 k-points, spin-polarised): 66 s (bands at 5 k-points) and 2.3 min (bands at 44 k-points) on 16 vCPUs (Intel Xeon).", "PBEsol+U DFPT permittivity and Born charges with their ground state (22 atoms, 30 k-points, 448-point k-mesh for the field's response in a reduced basis, spin-polarised): 5.6 min on 32 vCPUs (AMD EPYC).", "phonopy, phonon spectrum and thermal properties from given force constants (11 atoms): 3 s on 4 vCPUs (AMD EPYC).", "Together these used 1350 vCPU-hours."]}}